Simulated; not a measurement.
{"formula": "Pr7Ni3", "space_group": "P6_3mc", "property": "relaxed structure and formation energy", "method": {"name": "r²SCAN", "program": "our DFT code", "known_error": "On compounds of trivalent lanthanides with 4f in the core in our tests, it missed measured volumes by 1.5% and five formation enthalpies by 0.1 eV per atom on average. Its competing phases and elements may have used any of our builds. Put on one zero, their energies agreed within 0.13 meV per atom in nine of ten, but about one magnetic run in fifty ended in another state."}, "notes": ["A learned potential took the relaxation's first steps, and DFT finished it. No distortion of lower symmetry was looked for, except any that an order of spins or orbitals brings, so the crystal may be unstable against one.", "The hull is built from a list of measured and predicted phases of these elements, in the same method. Most of those were relaxed by a learned potential and then loosely by DFT, which in a few left the potential's cell as it was.", "The states at the Fermi level are averaged over about 0.1 eV.", "A label such as Pr1 counts that element's sites, in the structure's order.", "The formation energy is relative to double hcp Pr and ferromagnetic fcc Ni.", "Our list of phases has no other structure of this formula, so none was compared.", "Pr is calculated as trivalent, with its 4f electrons held in the core, so their moment and levels are left out. Its PAW file is pslibrary's, regenerated with an added f projector that was set by agreement with VASP.", "Holding 4f in the core leaves false steps in formation energy from one lanthanide to the next. The energy above the hull mostly cancels these steps. A frozen 4f shell overstates the lanthanides' contraction."], "structure": {"cell": {"a": 9.96, "c": 6.453}, "sites": [["Pr", "2b", "1/3", "2/3", 0], ["Pr", "6c", 0.126, 0.874, 0.219], ["Pr", "6c", 0.4621, 0.5379, 0.5332], ["Ni", "6c", 0.1886, 0.8114, 0.7716]], "relaxed_in": "r²SCAN", "before_relaxation": {"source": "a calculated one from the Materials Project", "space_group": "P6_3mc", "cell": {"a": 9.956, "c": 6.396}, "sites": [["Pr", "2b", "1/3", "2/3", 0], ["Pr", "6c", 0.1253, 0.8747, 0.2138], ["Pr", "6c", 0.4608, 0.5392, 0.5283], ["Ni", "6c", 0.1882, 0.8118, 0.7741]]}}, "values": {"formation_energy_eV_per_atom": -0.151, "energy_above_hull_meV_per_atom": 6, "band_gap_eV": 0.0, "states_at_fermi_level_per_eV_per_atom": 1.0, "unenhanced_sommerfeld_coefficient_mJ_per_K2_per_mol_of_atoms": 2.37, "density_g_per_cm3": 6.96, "volume_Å3_per_atom": 27.72, "magnetic_order_without_4f_moments": "none", "dimensions_of_bonding": 3, "is_polar": true, "nearest_neighbours_Å": {"Pr–Ni": 2.83}, "neighbours": {"Pr1": "3 Ni at 2.90 Å and 9 Pr (3 at 3.54, 3 at 3.74 and 3 at 3.85 Å)", "Pr2": "4 Ni (2 at 2.89, 1 at 3.08 and 1 at 3.73 Å) and 11 Pr at 3.73 to 3.89 Å", "Pr3": "4 Ni (2 at 2.83 and 2 at 3.57 Å, the nearest two 100° apart) and 10 Pr at 3.48 to 3.85 Å", "Ni": "9 Pr (6 at 2.83 to 3.08 and 3 at 3.57 to 3.73 Å)"}, "lowest_mixture_of_other_formulas": [{"formula": "Pr5Ni2", "space_group": "C2/c", "share_of_atoms": 0.933, "formation_energy_eV_per_atom": -0.151, "structure_is_by_analogy": true}, {"formula": "PrNi", "space_group": "Cmcm", "share_of_atoms": 0.067, "formation_energy_eV_per_atom": -0.232, "structure_is_from": "the Materials Project"}], "energy_above_that_mixture_meV_per_atom": 6}, "notes_on_the_results": {"notes": ["The relaxed crystal is itself among the listed phases, one from the Materials Project, and the Materials Project or the COD lists a sample in its space group.", "No lower state came from starting with parallel or opposed spins."]}, "run_times": {"relaxation_and_ground_state": ["The learned potential PET-OMat, first guess at the structure, which DFT may not use (20 atoms): 7 s on 4 vCPUs (Intel Xeon).", "Our DFT code, r²SCAN single point, 2 runs (20 atoms): 34 s (96 k-points, light settings) and 2.1 min (36 k-points, spin-polarised) on 4 vCPUs (AMD EPYC).", "Our DFT code, r²SCAN single point, 11 runs (20 atoms): from 22 s (200 k-points) to 2.7 min (96 k-points, spin-polarised, light settings) on 16 vCPUs (AMD EPYC), summing to 8.1 min.", "Our DFT code, r²SCAN relaxation (20 atoms, 96 k-points, 6 steps): 35 s on 16 vCPUs (AMD EPYC).", "Our DFT code, r²SCAN single point with band energies (20 atoms, 96 k-points, bands at 68 k-points): 38 s on 16 vCPUs (AMD EPYC).", "Together these used 2.7 vCPU-hours."]}}